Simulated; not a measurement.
{"formula": "BaSnO3", "space_group": "Pm-3m", "property": "surface energy and band edges", "of": {"face": "(1 1 0)", "termination": "half a plane of O, with BaSnO at 1.46 Å beneath it as cut"}, "method": {"name": "r²SCAN on a slab, with HSE06 for the band edges that are marked so", "program": "dft", "known_error": "In our tests on ten faces, ionisation energies were on average 0.4 eV off in HSE06 and 0.8 in r²SCAN, and up to 1.1 and 1.7 too low (MgO), and seven faces' affinities 0.3 and 0.4 eV off on average, and up to 0.9 and 1.2; the surface energy is untested."}, "notes": ["The band edges are the crystal's own, and leave out the face's states in the gap.", "The cut leaves half of one plane on each side, and a face that ends in a whole plane can have very different values.", "The cut breaks 24.9 Ba–O (2.92 Å) and 8.3 Sn–O (2.07 Å) bonds per nm², for the two new faces together.", "The slab is bare and stoichiometric. A learned potential (PET-OMat) chose its cut and starting positions, from which r²SCAN relaxed it, with its middle held. A reconstruction may have been missed.", "The values leave out spin–orbit coupling.", "The remaining notes are on the crystal's structure and ground state.", "The gap of an oxide of Zn, Cd, In or tetravalent Sn in r²SCAN is often half the real one."], "values": {"surface_energy_J_per_m2": 1.43, "ionisation_energy_eV": 6.78, "electron_affinity_eV": 5.22, "ionisation_energy_hse06_eV": 7.54, "electron_affinity_hse06_eV": 5.03, "gap_at_face_eV": 1.14, "filled_surface_states_above_valence_top_eV": 0.42, "tensile_surface_stress_averaged_over_directions_N_per_m": 0.0, "outer_atoms_move_out_from_slab_middle_A": {"O": -0.28}}, "measured": ["Measured on BaSnO3 (Pm-3m): electron affinity 3.91 eV.", "Measured on BaSnO3 (Pm-3m): ionisation energy 7.01 eV."], "structure": {"cell": {"a": 4.131}, "sites": [["Ba", "1a", 0, 0, 0], ["Sn", "1b", 0.5, 0.5, 0.5], ["O", "3c", 0, 0.5, 0.5]], "relaxed_in": "r²SCAN", "starting_structure": "a calculated one from the Open Quantum Materials Database", "slab": {"atoms": 70, "thickness_A": 20.4, "surface_cell": {"a": 5.84, "b": 8.26, "gamma": 90.0}}}, "ground_state": {"method": "r²SCAN", "program": "dft", "energy_above_hull_meV_per_atom": 0, "magnetic_order": "none"}, "notes_on_the_results": {"notes": ["The remaining notes are on the crystal's structure and ground state.", "The crystal's relaxation began in space group Imma with 10 atoms in the primitive cell, and ended within 0.03 Å of the higher symmetry of space group Pm-3m."]}, "run_times": {"this_property": ["The learned potential PET-OMat, first guess at the structure, which DFT may not use (5 atoms): 10 s on 4 vCPUs (AMD EPYC).", "The learned potential PET-OMat, screening and relaxations of candidate slabs, 3 runs (at most 128 atoms): from 40 s (1 face) to 2.5 min (7 faces) on 16 vCPUs, summing to 4.2 min.", "r²SCAN single point, 9 runs: from 6 s (5 atoms, 150 k-points) to 51 s (30 atoms, 49 k-points, cell with vacuum) on 4 vCPUs, summing to 4.0 min.", "r²SCAN single point, 5 runs (cell with vacuum): from 14 s (60 atoms, 4 k-points) to 40 s (90 atoms, 9 k-points) on 16 vCPUs (AMD EPYC), summing to 1.9 min.", "r²SCAN relaxation in a fixed cell (20 atoms, 16 k-points, cell with vacuum, 5 steps): 27 s on 4 vCPUs (Intel Xeon).", "r²SCAN relaxation in a fixed cell, 5 runs (cell with vacuum): from 17 s (30 atoms, 36 k-points, 4 steps) to 54 s (90 atoms, 4 k-points, 6 steps) on 16 vCPUs (AMD EPYC), summing to 2.5 min.", "r²SCAN single point with band energies, 3 runs (cell with vacuum): from 19 s (30 atoms, 49 k-points, bands at 23 k-points) to 1.8 min (90 atoms, 9 k-points, bands at 14 k-points) on 16 vCPUs (AMD EPYC), summing to 3.1 min.", "r²SCAN single point with band energies, 2 runs (5 atoms, bands at 1 k-point): 5 s (5×5×5 k-mesh) and 6 s (128 k-points) on 4 vCPUs (Intel Xeon).", "HSE06 single point (5 atoms, 128 k-points): 4 s on 16 vCPUs (AMD EPYC).", "HSE06 single point, 3 runs (cell with vacuum): from 24 s (20 atoms, 16 k-points) to 90 s (60 atoms, 4 k-points) on 16 vCPUs (AMD EPYC), summing to 2.8 min.", "Together these used 4.2 vCPU-hours.", "These runs were for 3 cuts of its faces together."]}}